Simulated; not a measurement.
{"formula": "ScCo4P2", "space_group": "P4_2/mnm", "property": "magnetic ground state among collinear orders", "method": {"name": "r²SCAN", "program": "dft", "known_error": "On metals of V to Ni other than oxides and halides in our tests, it told rightly whether a magnet has a net moment or is an antiferromagnet in 82 of 96, made strong magnets' net moments 14% too large on average, and gave moments to 13 of 22 that have no magnetic order. Its competing phases and elements may have used any of our builds. Put on one zero, their energies agreed within 0.13 meV per atom in nine of ten, but about one magnetic run in fifty ended in another state."}, "notes": ["The moments are spins alone, and a site's is that within a sphere whose radius is about 0.4 of its atom's shortest bond.", "r²SCAN puts the magnetic metals Cr, Fe and Co too low in energy beside many of their compounds, so one that has been made can seem unstable, most of all where that element is among its competing phases.", "Plain r²SCAN's moments in the antiferromagnetic metals that we tested were about right where the measured ones are large, but 1 to 2 μB too high where those are about 2 μB or less. Plain r²SCAN also gives moments, small or large, to many metals that have no magnetic order."], "caution": "Some of these results are doubtful; see the notes after them.", "structure": {"cell": {"a": 6.864, "c": 3.531}, "sites": [["Sc", "2a", 0, 0, 0], ["Co", "8i", 0.1632, 0.5786, 0], ["P", "4f", 0.2767, 0.2767, 0]], "relaxed_in": "r²SCAN", "starting_structure": "a calculated one, made by putting other elements into a structure from the Materials Project or the Crystallography Open Database and relaxing it with the learned potential PET-OMat"}, "values": {"magnetic_order": "antiferromagnetic", "kind_of_order_is_decided_in_this_method": true, "net_moment_μB_per_formula_unit": 0.0, "site_moments_μB": {"Co": [1.08, -1.08]}, "list_of_orders": [{"order": "the ground state's order (spins opposed in all of the bridged Co–Co pairs at 2.48 Å, none of the other Co–Co pairs at 2.49 Å, none of the Co–Co pairs at 2.52 Å and all at 4.11 Å)", "energy_meV_per_magnetic_atom": -5.4}, {"order": "parallel spins (1.4 μB on Co)", "energy_meV_per_magnetic_atom": 0}, {"order": "spins opposed in half of the bridged Co–Co pairs at 2.48 Å, none of the other Co–Co pairs at 2.49 Å, none of the Co–Co pairs at 2.52 Å and half at 4.11 Å", "energy_meV_per_magnetic_atom": 18.6}]}, "ground_state": {"method": "r²SCAN", "program": "dft", "energy_above_hull_meV_per_atom": 49}, "notes_on_the_results": {"notes": ["By their coarse meshes of k-points, the list's energies can be several meV off.", "Spins are opposed in 1/6 of the Co–Co pairs at 2.49 Å and in none at 3.53 Å.", "This is the lowest state found from 39 collinear starts. The list's distances and energies, per Co, are from rougher runs with fewer k-points, on the structure relaxed from parallel spins. With the two compared states relaxed and with the full k-points, this state lies 17.1 meV per Co below parallel spins. The list leaves out further states, from +67 up.", "This order ends lower than in the list, after a relaxation that strains the crystal by up to 1.8% and shifts atoms by up to 0.05 Å."]}}